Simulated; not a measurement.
{"material": "amorphous SiO₂/largely crystalline HfO₂ with an oxide layer of 75% Ti and 25% Sn", "family": "dipole layers between amorphous silica and largely crystalline hafnia", "design": {"dopant": "Sn", "codopant": "Ti", "share": 75}, "added_cations_1e14_per_cm2": {"Sn": 1.81, "Ti": 5.44}, "method": "Learned potentials made this structure. NEP89 quenched the two films, and PET-MAD relaxed them, and then, with every mass set to 25 u, melted the middle of the stack at 5000 K, held it at 3200 K for 4.5 ps, cooled it to 1400 K in 9 ps and then to 100 K, and relaxed it. r²SCAN at 500 eV (PAW, Γ point, dipole correction) then relaxed it for up to 12 steps, towards 0.12 eV/Å. Atoms tagged 0 stayed where the potentials put them, and those tagged 2 moved as one body. The undoped stacks' and crystalline oxides' values were calculated beforehand in the DFT code, with the same PAW files. A threshold shift is the vacuum step of a blank, which is the same stack with a layer of HfO₂, less this stack's.", "check_against_measurements": "This method missed its check: for six elements, differences between mean shifts were 0.32 V off, where 0.25 was allowed and predicting no change gives 0.44. That supports a large change's direction, and not its size. The other quantities are unchecked. No measured shift was compared for Sn. Measured with Ti alone, in other stacks: about +0.25 V for 1 nm of its oxide (Maeng et al., Applied Physics Letters 96, 082905, 2010).", "limits": "There is no silicon channel, gate metal or fixed charge, and the layer was put at the interface by hand. The potentials have no explicit long-range electrostatics. PET-MAD's energies favour large dipoles more than r²SCAN's do, so it probably exaggerates differences between layers. The slab's free faces can set its gap. The melt's height is fixed by an assumed volume for each oxide, which the added thickness mostly repeats.", "note": "This is one small glass. Its step scatters from glass to glass by 0.6 to 1.2 V, depending on the layer, so only the mean of many is a prediction. A state's shares are as the DFT code divides it among the atoms, and another division would give other shares.", "zero_of_the_shifts": "The blank only adds HfO₂ to HfO₂, which should shift nothing, yet its vacuum step lies 0.26 ± 0.05 V from that of the stack with no layer, for an unknown cause. So the zero of these shifts is unsure by about that much, and those from the blank were mostly more negative than the measured ones. This layer's mean shift is negative from the blank and positive from the stack with no layer, so the calculation doesn't show which way it moves a threshold.", "threshold_shift_of_all_cells_V": {"mean": -0.15, "standard_error": 0.065, "cells": 123, "mean_from_the_stack_with_no_layer": 0.126}, "r2SCAN": {"vacuum_step_hafnia_less_silica_eV": -0.92, "slab_gap_eV": 3.177, "highest_filled_state_shares": {"O": 0.95, "Si": 0.0, "Hf": 0.05, "Ti": 0.0, "Sn": 0.0}, "lowest_empty_state_shares": {"O": 0.51, "Si": 0.01, "Hf": 0.04, "Ti": 0.15, "Sn": 0.29}, "threshold_shift_V": -0.703, "largest_force_left_eV_per_angstrom": 0.065, "dopants": {"Sn": {"effective_coordination_number": 4.17, "oxygen_bond_angstrom": 1.979, "share_of_its_oxygens_on_Si": 0.38, "share_of_its_oxygens_on_Hf": 0.5}, "Ti": {"effective_coordination_number": 4.4, "oxygen_bond_angstrom": 1.865, "share_of_its_oxygens_on_Si": 0.21, "share_of_its_oxygens_on_Hf": 0.62}}, "Si_O_Si_bridges": 44, "oxygens_on_one_Si": 8, "O_O_bonds": 0}, "structure_from_the_learned_potentials": {"cell_angstrom": [10.5, 10.5, 29.0], "elements": "O Si O Si O O O Si Si Si Si O O O O O O O Si O O O O O O O O Si Si O O O Si Si Si Si O O O O O Si O Si Si O O Si O O O Si Si Si O O Si O O O O O O O O O O Si Si O O Si O O O O Hf O Hf O Hf O O O O O O O Hf O O O O Hf O Hf Hf Hf Hf Hf O O O O O O O O Hf Hf O O O O O O O O Hf Hf O O Hf O Hf O O Hf O Hf O Hf O O Hf O Hf O Hf Hf O Hf O O Ti Sn Ti O O O O Ti Ti Ti O O O O O O Sn Ti O O O O O O", "tags": "111000110111011110001100110111010010110011110001111000000001000001000001122112111111121221121221221122221211112111222112122222222112112122121122111111111111111111111111", "positions_angstrom": [[8.407, 4.336, 11.689], [1.823, 0.979, 11.632], [6.925, 2.604, 10.056], [8.991, 2.382, 6.357], [5.299, 9.043, 7.256], [9.316, 6.219, 5.271], [2.735, 0.816, 12.93], [9.166, 0.834, 11.464], [4.609, 7.704, 7.839], [1.83, 5.25, 11.101], [7.343, 3.11, 11.568], [2.015, 10.222, 10.515], [9.418, 9.768, 7.618], [0.227, 1.208, 11.842], [6.934, 5.652, 9.696], [2.161, 6.833, 10.795], [4.345, 5.099, 9.558], [3.86, 3.095, 8.144], [1.38, 1.75, 6.716], [6.755, 5.609, 5.263], [2.86, 4.741, 12.224], [4.914, 7.575, 9.449], [10.026, 8.776, 5.27], [5.055, 3.831, 6.004], [6.032, 3.637, 12.346], [8.89, 0.962, 9.855], [8.08, 2.36, 7.711], [5.434, 6.145, 10.109], [9.436, 5.501, 11.357], [9.053, 7.04, 11.789], [10.437, 7.407, 7.468], [8.14, 1.836, 12.214], [5.292, 5.45, 5.937], [2.692, 6.386, 6.288], [2.636, 0.858, 9.402], [8.342, 5.941, 8.896], [5.341, 6.145, 11.731], [9.613, 5.498, 9.736], [0.071, 2.704, 6.629], [8.96, 0.892, 5.652], [1.894, 4.419, 9.723], [3.962, 10.498, 13.682], [0.404, 5.13, 11.882], [9.726, 8.506, 11.511], [9.948, 10.167, 6.12], [8.339, 5.241, 7.456], [8.464, 3.611, 5.438], [7.604, 1.527, 9.014], [8.783, 9.79, 11.851], [3.649, 0.273, 15.226], [7.744, 7.852, 18.112], [4.161, 2.634, 6.622], [5.199, 0.071, 7.771], [8.218, 5.172, 5.837], [0.951, 0.298, 6.118], [2.693, 2.35, 5.95], [10.4, 7.28, 5.838], [2.547, 5.174, 7.381], [3.906, 0.121, 8.749], [10.217, 8.622, 9.95], [8.208, 7.57, 8.737], [5.4, 6.366, 7.304], [3.919, 6.022, 5.254], [6.625, 0.3, 8.478], [1.715, 1.569, 8.279], [2.637, 1.982, 10.607], [4.995, 1.237, 6.645], [9.597, 8.398, 8.468], [3.162, 4.442, 8.709], [3.12, 7.67, 7.182], [1.366, 6.71, 5.436], [5.718, 5.123, 12.981], [6.102, 10.132, 16.313], [1.799, 9.686, 23.742], [1.8, 6.188, 23.746], [1.998, 6.964, 13.926], [3.963, 4.447, 19.64], [1.798, 2.686, 23.743], [6.461, 9.421, 18.293], [2.51, 4.39, 18.156], [3.972, 0.971, 19.668], [10.484, 7.805, 18.09], [2.792, 2.614, 19.935], [5.37, 6.225, 20.072], [8.033, 2.684, 19.848], [4.204, 4.438, 21.733], [3.053, 1.347, 17.735], [9.454, 4.444, 21.732], [2.95, 7.937, 23.318], [5.344, 2.763, 20.027], [0.07, 9.544, 20.056], [9.458, 7.936, 21.733], [6.745, 6.251, 16.443], [2.946, 0.936, 23.315], [6.725, 0.939, 21.929], [1.419, 6.149, 18.49], [0.364, 9.686, 22.213], [5.615, 6.188, 22.217], [3.937, 7.911, 19.622], [9.146, 7.936, 19.604], [9.451, 0.943, 21.73], [1.479, 4.438, 21.928], [9.49, 9.69, 23.681], [9.488, 2.69, 23.683], [0.438, 2.502, 16.409], [9.492, 6.188, 23.688], [1.52, 4.079, 14.579], [2.513, 7.844, 18.114], [1.223, 9.473, 18.262], [9.139, 4.454, 19.618], [6.729, 4.439, 21.927], [7.433, 8.435, 14.549], [0.102, 2.767, 19.997], [5.258, 7.828, 18.124], [4.2, 0.938, 21.733], [7.051, 6.188, 23.746], [4.241, 9.689, 23.69], [5.569, 0.27, 13.536], [6.538, 2.912, 18.277], [8.196, 0.938, 23.314], [2.808, 9.812, 19.587], [4.241, 6.185, 23.686], [8.2, 7.937, 23.317], [1.484, 7.937, 21.927], [2.947, 4.436, 23.317], [7.048, 2.69, 23.744], [6.731, 7.936, 21.929], [5.611, 2.689, 22.216], [7.05, 9.686, 23.743], [9.234, 1.035, 19.575], [5.334, 4.608, 18.187], [5.612, 9.687, 22.218], [10.48, 4.504, 17.997], [5.336, 9.579, 20.078], [0.361, 2.688, 22.214], [7.768, 4.54, 18.1], [8.198, 4.438, 23.316], [1.475, 0.937, 21.926], [1.425, 2.651, 18.362], [0.363, 6.189, 22.217], [1.411, 6.038, 16.372], [0.05, 4.455, 15.896], [4.206, 7.943, 21.736], [4.238, 2.687, 23.685], [6.942, 10.15, 14.674], [2.302, 8.113, 12.248], [4.597, 1.071, 16.607], [0.062, 6.151, 20.074], [8.073, 9.876, 19.514], [2.832, 6.165, 19.969], [7.048, 5.698, 13.674], [7.666, 6.677, 15.057], [6.637, 6.157, 18.421], [2.746, 5.174, 13.972], [3.806, 8.986, 13.046], [8.24, 1.613, 17.61], [8.457, 0.622, 14.909], [8.815, 3.514, 15.452], [0.314, 0.829, 18.289], [0.477, 8.739, 12.526], [0.694, 7.63, 15.475], [9.17, 1.876, 16.062], [4.56, 5.059, 14.125], [0.951, 9.397, 16.137], [5.525, 2.518, 16.415], [8.012, 6.188, 19.872], [5.536, 0.869, 18.346], [9.606, 6.407, 15.178]]}, "structure_after_r2SCAN": {"cell_angstrom": [10.5, 10.5, 29.0], "elements": "O Si O Si O O O Si Si Si Si O O O O O O O Si O O O O O O O O Si Si O O O Si Si Si Si O O O O O Si O Si Si O O Si O O O Si Si Si O O Si O O O O O O O O O O Si Si O O Si O O O O Hf O Hf O Hf O O O O O O O Hf O O O O Hf O Hf Hf Hf Hf Hf O O O O O O O O Hf Hf O O O O O O O O Hf Hf O O Hf O Hf O O Hf O Hf O Hf O O Hf O Hf O Hf Hf O Hf O O Ti Sn Ti O O O O Ti Ti Ti O O O O O O Sn Ti O O O O O O", "tags": "111000110111011110001100110111010010110011110001111000000001000001000001122112111111121221121221221122221211112111222112122222222112112122121122111111111111111111111111", "positions_angstrom": [[8.392, 4.257, 11.641], [1.859, 0.766, 11.613], [6.941, 2.534, 10.054], [8.991, 2.382, 6.357], [5.299, 9.043, 7.256], [9.316, 6.219, 5.271], [2.84, 0.412, 12.84], [9.209, 0.738, 11.46], [4.609, 7.704, 7.839], [1.835, 5.074, 11.14], [7.363, 3.005, 11.565], [1.936, 10.158, 10.362], [9.418, 9.768, 7.618], [0.272, 1.069, 11.875], [6.935, 5.654, 9.693], [2.115, 6.663, 10.845], [4.343, 5.098, 9.547], [3.86, 3.095, 8.144], [1.38, 1.75, 6.716], [6.755, 5.609, 5.263], [2.862, 4.625, 12.287], [4.914, 7.559, 9.454], [10.026, 8.776, 5.27], [5.055, 3.831, 6.004], [6.024, 3.491, 12.326], [8.915, 0.902, 9.851], [8.08, 2.36, 7.711], [5.436, 6.127, 10.117], [9.459, 5.396, 11.336], [9.16, 6.943, 11.809], [10.437, 7.407, 7.468], [8.183, 1.746, 12.212], [5.292, 5.45, 5.937], [2.692, 6.386, 6.288], [2.618, 0.833, 9.394], [8.342, 5.941, 8.896], [5.349, 6.038, 11.742], [9.613, 5.46, 9.717], [0.071, 2.704, 6.629], [8.96, 0.892, 5.652], [1.92, 4.295, 9.732], [4.087, 10.114, 13.601], [0.39, 4.906, 11.866], [9.798, 8.422, 11.499], [9.948, 10.167, 6.12], [8.339, 5.241, 7.456], [8.464, 3.611, 5.438], [7.634, 1.49, 9.009], [8.826, 9.687, 11.838], [3.782, -0.116, 15.15], [7.922, 7.3, 18.066], [4.161, 2.634, 6.622], [5.199, 0.071, 7.771], [8.218, 5.172, 5.837], [0.951, 0.298, 6.118], [2.693, 2.35, 5.95], [10.4, 7.28, 5.838], [2.547, 5.174, 7.381], [3.906, 0.121, 8.749], [10.241, 8.559, 9.933], [8.208, 7.57, 8.737], [5.4, 6.366, 7.304], [3.919, 6.022, 5.254], [6.625, 0.3, 8.478], [1.715, 1.569, 8.279], [2.673, 1.867, 10.68], [4.995, 1.237, 6.645], [9.597, 8.398, 8.468], [3.162, 4.442, 8.709], [3.12, 7.67, 7.182], [1.366, 6.71, 5.436], [5.712, 4.974, 12.959], [6.238, 9.618, 16.253], [1.978, 9.123, 23.701], [1.979, 5.625, 23.706], [1.894, 6.658, 14.007], [4.146, 3.877, 19.606], [1.977, 2.123, 23.702], [6.644, 8.886, 18.246], [2.71, 3.818, 18.105], [4.184, 0.429, 19.632], [10.65, 7.216, 17.929], [2.971, 2.053, 19.907], [5.56, 5.678, 20.02], [8.207, 2.14, 19.816], [4.383, 3.876, 21.692], [3.243, 0.784, 17.714], [9.633, 3.881, 21.691], [3.129, 7.374, 23.277], [5.527, 2.198, 19.986], [0.281, 8.902, 19.993], [9.637, 7.373, 21.692], [6.826, 5.723, 16.431], [3.126, 0.374, 23.274], [6.904, 0.376, 21.888], [1.635, 5.561, 18.452], [0.543, 9.123, 22.172], [5.794, 5.625, 22.176], [4.127, 7.362, 19.587], [9.336, 7.363, 19.538], [9.63, 0.38, 21.689], [1.658, 3.876, 21.887], [9.67, 9.127, 23.64], [9.668, 2.128, 23.642], [0.604, 1.96, 16.375], [9.671, 5.625, 23.648], [1.634, 3.595, 14.482], [2.673, 7.29, 18.11], [1.439, 8.964, 18.277], [9.327, 3.914, 19.577], [6.908, 3.876, 21.886], [7.684, 7.999, 14.628], [0.276, 2.238, 19.959], [5.424, 7.32, 18.077], [4.38, 0.375, 21.692], [7.23, 5.625, 23.705], [4.42, 9.126, 23.65], [5.708, -0.181, 13.467], [6.728, 2.364, 18.238], [8.375, 0.376, 23.274], [3.021, 9.266, 19.565], [4.42, 5.623, 23.645], [8.38, 7.374, 23.276], [1.663, 7.374, 21.886], [3.126, 3.873, 23.276], [7.227, 2.127, 23.703], [6.91, 7.374, 21.888], [5.79, 2.126, 22.176], [7.229, 9.124, 23.702], [9.397, 0.512, 19.544], [5.52, 4.037, 18.158], [5.791, 9.124, 22.177], [10.674, 3.972, 17.951], [5.541, 9.035, 20.032], [0.54, 2.126, 22.173], [7.959, 3.992, 18.055], [8.378, 3.876, 23.275], [1.654, 0.374, 21.885], [1.614, 2.092, 18.34], [0.542, 5.626, 22.176], [1.653, 5.489, 16.29], [0.218, 3.91, 15.855], [4.385, 7.381, 21.695], [4.417, 2.125, 23.644], [7.083, 9.684, 14.615], [2.281, 7.8, 12.403], [4.783, 0.552, 16.553], [0.248, 5.621, 20.009], [8.286, 9.328, 19.441], [3.026, 5.593, 19.925], [7.089, 5.472, 13.633], [7.792, 6.22, 15.101], [6.807, 5.597, 18.392], [2.75, 4.905, 14.085], [3.904, 8.588, 13.02], [8.445, 1.074, 17.573], [8.591, 0.154, 14.821], [8.989, 2.98, 15.4], [0.514, 0.295, 18.316], [0.568, 8.693, 12.471], [0.704, 7.143, 15.733], [9.344, 1.346, 16.006], [4.584, 4.906, 14.13], [1.118, 8.95, 16.182], [5.739, 1.98, 16.371], [8.192, 5.637, 19.835], [5.741, 0.337, 18.301], [9.699, 5.864, 15.311]]}, "run_times": ["melt and quench of 2 cells with the learned potential PET-MAD, 64 runs (168 atoms): 2,200 to 5,316 s each on 4 vCPUs (AMD EPYC, Intel Xeon).", "r²SCAN relaxation, 128 runs (168 atoms): 105 to 1,274 s each on 16 vCPUs (AMD EPYC, Intel Xeon).", "HSE06 single point, 4 runs (168 atoms): 670 to 1,073 s each on 16 vCPUs (AMD EPYC, Intel Xeon)."]}